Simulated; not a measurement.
{"formula": "Cs2CoPdO4", "space_group": "C2/m", "property": "band gap", "method": {"name": "HSE06, without phonons or spin–orbit coupling", "program": "dft", "known_error": "In our tests on 44 magnetic insulators of 3d metals, HSE06 missed the measured gap, mostly an edge of absorption, by 0.7 eV on average, and was usually too wide."}, "notes": ["Whether the gap is direct is judged in the zone of the magnetic cell, which is twice as large as the crystal's primitive cell and folds its bands.", "The remaining notes are on the crystal's structure and ground state.", "r²SCAN+U+rVV10 can choose the wrong magnetic order, or give one to a crystal that really has none.", "With a U, an order of the d orbitals can distort a crystal far more than it really does."], "structure": {"cell": {"a": 7.475, "b": 12.473, "c": 4.978, "beta": 130.33}, "sites": [["Cs", "4g", 0, 0.3131, 0], ["Co", "2a", 0, 0, 0], ["Pd", "2d", 0, 0.5, 0.5], ["O", "8j", 0.2262, 0.0994, 0.2408]], "relaxed_in": "r²SCAN+U+rVV10 (U = 2.3 eV on Co)", "starting_structure": "a calculated one from the Alexandria database"}, "values": {"band_gap_eV": 2.26, "gap_type": "indirect", "least_direct_gap_eV": 2.32, "sizes_of_the_largest_moments_within_atomic_spheres_μB": {"Co": 2.16, "O": 0.15}}, "ground_state": {"method": "r²SCAN+U+rVV10", "program": "dft", "energy_above_hull_meV_per_atom": 93, "band_gap_eV": 0.79, "magnetic_order": "antiferromagnetic"}, "notes_on_the_results": {"notes": ["The remaining notes are on the crystal's structure and ground state.", "The crystal's relaxation began in space group Fddd with 16 atoms in the primitive cell, and didn't keep that symmetry."]}, "run_times": {"this_property": ["HSE06 single point with band energies (16 atoms, 3×3×3 k-mesh, bands at 8 k-points, spin-polarised): 79 s on 16 vCPUs (Intel Xeon)."]}}